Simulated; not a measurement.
{"formula": "KMnBr3", "space_group": "Pnma", "property": "relaxed structure and formation energy", "method": {"name": "r²SCAN+U+rVV10 (U = 1.7 eV on Mn)", "program": "dft", "known_error": "On oxides and halides with a U in our tests, it missed measured formation enthalpies by 0.03 eV per atom and volumes by 2% on average. Its competing phases and elements may have used any of our builds. Put on one zero, their energies agreed within 0.13 meV per atom in nine of ten, but about one magnetic run in fifty ended in another state."}, "notes": ["A learned potential took the relaxation's first steps, and DFT finished it. No distortion of lower symmetry was looked for, except any that an order of spins or orbitals brings, so the crystal may be unstable against one.", "The hull is built from a list of measured and predicted phases of these elements, in the same method. Most of those were relaxed by a learned potential and then loosely by DFT, which in a few left the potential's cell as it was.", "The energies of the metals with a U, and of O₂, F₂ and Cl₂, each have a shift that is fitted to measured formation enthalpies.", "A label such as Br1 counts that element's sites, in the structure's order.", "The formation energy is relative to bcc K, Mn's fitted energy and solid Br₂.", "In our tests on five chlorides and bromides, the gap in r²SCAN with a U was up to 1.5 eV too narrow.", "r²SCAN+U+rVV10 can choose the wrong magnetic order, or give one to a crystal that really has none."], "caution": "Some of these results are doubtful; see the notes after them.", "values": {"formation_energy_eV_per_atom": -1.572, "energy_above_hull_meV_per_atom": 0, "band_gap_eV": 3.66, "gap_is_direct": false, "least_direct_gap_eV": 3.76, "density_g_per_cm3": 3.95, "volume_Å3_per_atom": 28.04, "magnetic_order": "antiferromagnetic", "kind_of_order_is_decided_in_this_method": true, "net_moment_μB_per_formula_unit": 0.0, "dimensions_of_bonding": 3, "is_polar": false, "nearest_neighbours_Å": {"Mn–Br": 2.58, "K–Br": 3.33}, "neighbours": {"K": "9 Br (8 at 3.33 to 3.50 and 1 at 3.95 Å)", "Mn": "6 Br at 2.58 to 2.76 Å [MnBr₆ octahedron, angles 84 to 96°]", "Br1": "1 Mn at 2.58 Å and 4 K at 3.33 Å", "Br2": "2 Mn at 2.71 Å (96° apart) and 3 K (2 at 3.36 and 1 at 3.50 Å)", "Br3": "3 Mn (1 at 2.73 and 2 at 2.76 Å) and 2 K at 3.42 and 3.95 Å"}, "lowest_mixture_of_other_formulas": [{"formula": "K4MnBr6", "space_group": "R-3c", "share_of_atoms": 0.55, "formation_energy_eV_per_atom": -1.795, "structure_is_from": "the Materials Project"}, {"formula": "MnBr2", "space_group": "P-3m1", "share_of_atoms": 0.45, "formation_energy_eV_per_atom": -1.259, "structure_is_from": "the Materials Project"}], "energy_above_that_mixture_meV_per_atom": -18}, "measured": ["Measured: density 3.85 g/cm³ (NH4CdCl3 type, powder, 298 K, pycnometry)."], "structure": {"cell": {"a": 9.228, "b": 4.044, "c": 15.025}, "sites": [["K", "4c", 0.0662, 0.25, 0.1754], ["Mn", "4c", 0.3347, 0.25, 0.9445], ["Br", "4c", 0.2145, 0.25, 0.7892], ["Br", "4c", 0.3315, 0.25, 0.5078], ["Br", "4c", 0.4774, 0.25, 0.1033]], "relaxed_in": "r²SCAN+U+rVV10 (U = 1.7 eV on Mn)", "before_relaxation": {"source": "a calculated one from the Materials Project", "space_group": "Pnma", "cell": {"a": 9.332, "b": 4.063, "c": 15.205}, "sites": [["K", "4c", 0.0673, 0.25, 0.1767], ["Mn", "4c", 0.3345, 0.25, 0.9467], ["Br", "4c", 0.2163, 0.25, 0.7938], ["Br", "4c", 0.3289, 0.25, 0.5089], ["Br", "4c", 0.4795, 0.25, 0.1015]]}}, "notes_on_the_results": {"notes": ["Through its 6 Br, Mn shares edges with 4 Mn. That count leaves out K.", "Learned potentials relaxed some other structures of this formula and put them higher, and DFT didn't calculate them, so one may still be lower. The nearest is in space group P6_3/mmc, and is estimated to lie about 40 meV per atom higher.", "The relaxed crystal is itself among the listed phases, one from the Materials Project, and the Materials Project or the COD lists a sample in its space group.", "Occupations of the d shells' natural orbitals, out of 1 for each spin, with U = 1.7 eV on Mn: Mn, majority 1.00 × 5 and minority 0.10, 0.09, 0.03, 0.02 × 2.", "The band gap is indirect, from the zone-boundary point k = (0.5, 0, 0) to Γ. The least direct gap lies at a point near k = (0.33, 0, 0.17). Here k is in the reciprocal axes of the conventional cell."]}, "run_times": {"relaxation_and_ground_state": ["r²SCAN+U+rVV10 single point, 7 runs (spin-polarised): from 12 s (20 atoms, 16 k-points) to 49 s (20 atoms, 72 k-points) on 4 vCPUs, summing to 3.2 min.", "r²SCAN+U+rVV10 single point, 9 runs (spin-polarised): from 7 s (20 atoms, 16 k-points, light settings) to 18 s (40 atoms, 8 k-points, light settings) on 16 vCPUs, summing to 2.0 min.", "r²SCAN+U+rVV10 relaxation (20 atoms, 16 k-points, spin-polarised, 6 steps): 57 s on 4 vCPUs (Intel Xeon 6975P-C).", "r²SCAN+U+rVV10 single point with band energies, 4 runs (20 atoms, 72 k-points, spin-polarised): from 17 s (bands at 35 k-points) to 44 s (bands at 49 k-points) on 16 vCPUs, summing to 2.0 min.", "Together these used 80 vCPU-minutes."]}}